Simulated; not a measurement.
{"formula": "SrSn(PO4)2", "space_group": "C2/c", "property": "point defect", "of": {"defect": "Sb on Sn's site"}, "method": {"name": "HSE06 supercell at one k-point, with the atoms held where r²SCAN left them after a search in PBEsol, and corrected for its size", "program": "VASP 6.6.1, with our DFT code for the band gap and the permittivities, and pydefect 0.10.1 for the correction"}, "notes": ["Charges from +1 to −1 were calculated, in a supercell of 96 atoms whose images lie 9.7 Å apart. There, at one mean-value k-point, away from Γ, VASP relaxed eleven defect structures with PBEsol, and then, with r²SCAN, the best at each charge that the defect held. A relaxation stops, often at its first step in the second functional, once it is predicted to gain under 4 meV more in the first or 8 meV in the second, and that gain is counted. One that runs out of steps may have up to 50 meV left. The size correction (after Kumagai and Oba) uses a static permittivity of 6.5 to 9.5 by axis.", "VASP then ran HSE06 on three of the defect's structures and on the perfect cell, with the atoms held. Those are the states that were stable in r²SCAN or might become so, and the hybrid hasn't tested any other charge. The valence-band top is the perfect cell's highest level, moved by r²SCAN's step from its k-point to the true top, and the gap of 5.8 eV is HSE06's by our DFT code. These values leave out spin–orbit coupling, which hardly changes the ground state's gap.", "Only the nearest neighbours are listed, so longer bonds may be left out.", "The remaining notes are on the crystal's structure and ground state.", "The gap in r²SCAN is typically 20 to 30% too narrow, by our tests."], "caution": "Some of these results are doubtful; see the notes after them.", "structure": {"cell": {"a": 16.746, "b": 5.24, "c": 8.133, "beta": 115.98}, "sites": [["Sr", "4e", 0, 0.6796, 0.25], ["Sn", "4c", 0.25, 0.25, 0], ["P", "8f", 0.1416, 0.2383, 0.258], ["O", "8f", 0.0513, 0.2801, 0.1012], ["O", "8f", 0.1416, 0.0197, 0.8544], ["O", "8f", 0.1584, 0.459, 0.3983], ["O", "8f", 0.2209, 0.2297, 0.2127]], "relaxed_in": "r²SCAN", "starting_structure": "a measured one from the Crystallography Open Database"}, "values": {"host_band_gap_eV": 5.83, "stable_charges": [1, -1], "transition_levels": [{"charges": "+1/-1", "above_valence_band_eV": 3.56, "below_conduction_band_eV": 2.27}]}, "ground_state": {"method": "r²SCAN", "program": "our DFT code", "energy_above_hull_meV_per_atom": 0, "magnetic_order": "none"}, "notes_on_the_results": {"notes": ["As the Fermi level rises through the gap, the defect's charge goes from +1 to −1. (+1/−1) lies 3.56 eV above the valence-band top and 2.27 eV below the conduction-band bottom. It takes more than one electron at once (negative U), and there the charge 0 lies 0.27 eV higher.", "Counting from the valence-band top, the study from r²SCAN's energies, in the same gap, has (+1/−1) at 3.54 eV.", "At a charge of +1, it has 6 O at 1.93 to 1.99 Å, where Sn had 6 O at 2.00 to 2.07 Å. At a charge of −1, it has 6 O at 2.12 to 2.51 Å, where Sn had 6 O at 2.00 to 2.07 Å.", "HSE06 often makes so wide a gap too narrow, by a few tenths of an eV or, in the widest, by over 2 eV, so levels may lie further from one edge or both than is given, and one just inside the true gap may be missed."], "on_the_method": {"known_error": "Twenty donors' levels were 0.13 eV from measured ones on average, but the eight deeper than 0.1 eV were 0.3 off and the worst 1.2."}}, "run_times": {"this_property": ["Our DFT code, r²SCAN single point (24 atoms, 36 k-points): 17 s on 4 vCPUs (AMD EPYC).", "Our DFT code, HSE06 single point (24 atoms, 16 k-points): 40 s on 16 vCPUs (AMD EPYC).", "Our DFT code, r²SCAN single point with band energies (24 atoms, 72 k-points, bands at 4 k-points): 8 s on 16 vCPUs (AMD EPYC).", "Our DFT code, r²SCAN DFPT Γ-point phonons, permittivity and Born charges with their ground state (24 atoms, 36 k-points, further k-points of its own for the field's response): 44 s on 16 vCPUs (AMD EPYC).", "pydefect, finite-size charge corrections, 12 runs: 2 to 4 s each on 4 vCPUs, summing to 30 s.", "Its runs, timed or not, include those on the perfect crystal, and the semilocal search for the defect's structures."]}}